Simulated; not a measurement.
{"formula": "Cs2RbNpO5", "space_group": "Immm", "property": "relaxed structure and formation energy", "method": {"name": "r²SCAN", "program": "dft", "known_error": "On compounds of Pa to Cm in our tests, with or without rVV10, it missed over 50 measured formation enthalpies by 0.07 to 0.08 eV per atom and 147 volumes by 2.2% on average."}, "notes": ["A learned potential took the relaxation's first steps, and DFT finished it. No distortion of lower symmetry was looked for, except any that an order of spins or orbitals brings, so the crystal may be unstable against one.", "The values with spin–orbit coupling rest on a further run, with no atom moved. All the others leave it out. With Pa to Cm we haven't tested the coupling's effect on the formation energy against measurement, and it can differ much between functionals and between programs.", "The hull is built from a list of measured and predicted phases of these elements, in the same method. Most of those were relaxed by a learned potential and then loosely by DFT, which in a few left the potential's cell as it was.", "In our tests the cohesive energies of Th to Cm missed by up to 1 eV per atom.", "A label such as O1 counts that element's sites, in the structure's order.", "The formation energy is relative to bcc Cs, bcc Rb, α-Np and O₂ molecules.", "Our list of phases has no other structure of this formula, so none was compared.", "Neptunium has no stable isotope, so this crystal is radioactive.", "Where empty 5f levels set the gap, that in r²SCAN can be far narrower than a hybrid functional's, and we haven't tested it against measurement.", "With spin–orbit coupling a gap in r²SCAN is usually too narrow, so it needn't be nearer the real one than the gap without."], "structure": {"cell": {"a": 4.362, "b": 6.491, "c": 13.701}, "sites": [["Cs", "4i", 0, 0, 0.2743], ["Rb", "2b", 0, 0.5, 0.5], ["Np", "2d", 0.5, 0, 0.5], ["O", "2c", 0.5, 0.5, 0], ["O", "8l", 0, 0.289, 0.1012]], "relaxed_in": "r²SCAN", "before_relaxation": {"source": "a calculated one from the Alexandria database", "space_group": "Immm", "cell": {"a": 4.385, "b": 6.634, "c": 13.819}, "sites": [["Cs", "4i", 0, 0, 0.2743], ["Rb", "2b", 0, 0.5, 0.5], ["Np", "2d", 0.5, 0, 0.5], ["O", "2c", 0.5, 0.5, 0], ["O", "8l", 0, 0.2916, 0.1017]]}}, "values": {"formation_energy_eV_per_atom": -2.385, "energy_above_hull_meV_per_atom": 5, "cohesive_energy_eV_per_atom": 4.68, "band_gap_eV": 1.28, "gap_is_direct": false, "least_direct_gap_eV": 1.3, "density_g_per_cm3": 5.72, "volume_Å3_per_atom": 21.55, "magnetic_order": "none", "formation_energy_with_spin_orbit_eV_per_atom": -2.425, "band_gap_with_spin_orbit_eV": 0.88, "least_direct_gap_with_spin_orbit_eV": 0.95, "dimensions_of_bonding": 3, "is_polar": false, "nearest_neighbours_Å": {"Np–O": 1.95, "Cs–O": 3.02, "Rb–O": 3.19}, "neighbours": {"Cs": "7 O (2 at 3.02 and 5 at 3.09 Å)", "Rb": "10 O (8 at 3.19 and 2 at 3.25 Å)", "Np": "6 O (4 at 1.95 and 2 at 2.18 Å) [NpO₆ octahedron, uneven bonds]", "O1": "2 Np at 2.18 Å (180° apart), 2 Cs at 3.09 Å and 2 Rb at 3.25 Å", "O2": "1 Np at 1.95 Å, 3 Cs (1 at 3.02 and 2 at 3.09 Å) and 2 Rb at 3.19 Å"}, "shortest_distances_of_other_pairs_Å": {"Cs–Np": 3.78, "Rb–Np": 3.91, "Cs–Cs": 3.97}, "lowest_mixture_of_other_formulas": [{"formula": "CsRb2NpO5", "space_group": "Immm", "share_of_atoms": 0.5, "formation_energy_eV_per_atom": -2.406, "structure_is_from": "Alexandria"}, {"formula": "Cs2NpO4", "space_group": "I4/mmm", "share_of_atoms": 0.292, "formation_energy_eV_per_atom": -2.701, "structure_is_from": "the Materials Project"}, {"formula": "Cs5NpO6", "space_group": "C2/m", "share_of_atoms": 0.167, "formation_energy_eV_per_atom": -2.16, "structure_is_by_analogy": true}, {"formula": "CsO2", "space_group": "C2/c", "share_of_atoms": 0.042, "formation_energy_eV_per_atom": -0.957, "structure_is_from": "our own calculations"}], "energy_above_that_mixture_meV_per_atom": 5}, "notes_on_the_results": {"notes": ["Through its 6 O, Np shares corners with 2 Np (Np–O–Np 180°). That count leaves out Cs and Rb.", "The relaxed crystal is itself among the listed phases, one from Alexandria.", "No moments survive from a start with parallel spins.", "The band gap is indirect, from the zone-boundary point k = (0, 0, 1) to the zone-boundary point k = (0.5, 0, 0.5). The least direct gap lies at a point near k = (0, 0.17, 1). Here k is in the reciprocal axes of the conventional cell."]}, "run_times": {"relaxation_and_ground_state": ["The learned potential PET-OMat, first guess at the structure, which DFT may not use (9 atoms): 9 s on 4 vCPUs (AMD EPYC).", "r²SCAN single point, 3 runs (9 atoms): from 4 s (45 k-points) to 15 s (48 k-points, spin-polarised) on 4 vCPUs (AMD EPYC), summing to 27 s.", "r²SCAN single point (9 atoms, 48 k-points, spin-polarised): 19 s on 16 vCPUs (AMD EPYC).", "r²SCAN relaxation (9 atoms, 48 k-points, 6 steps): 20 s on 4 vCPUs (AMD EPYC).", "r²SCAN single point with band energies, 3 runs (9 atoms, 48 k-points): from 5 s (bands at 26 k-points) to 9 s (bands at 78 k-points) on 4 vCPUs (AMD EPYC), summing to 20 s.", "r²SCAN+SOC single point with band energies, 2 runs (9 atoms, 45 k-points): 12 s (bands at 12 k-points) and 48 s (with a search for the band edges over many further k-points) on 16 vCPUs (AMD EPYC).", "Together these used 26 vCPU-minutes."]}}